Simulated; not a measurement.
{"formula": "Au", "space_group": "Fm-3m", "property": "the elastic constants, and the bulk, shear and Young's moduli", "method": {"name": "small strains, starting from the crystal as relaxed in r²SCAN+D4", "program": "our DFT code", "run_in": "r²SCAN+D4", "as_run": ["Our DFT code strained the relaxed crystal, in r²SCAN+D4."], "in_general": "The cell is strained slightly along each independent direction, its atoms are relaxed, and the elastic constants are read from the stresses, in the ground state's own method and magnetic order. The moduli are Hill's means for a dense polycrystal at 0 K. They say how a perfect crystal gives at first, and nothing of when it yields or breaks. Our DFT code, VASP or ABINIT gives the forces and stresses, and our own scripts fit the constants to them. Outside our DFT code they also relax the atoms, and they correct VASP's stress for its cutoff."}, "notes": ["Our DFT code strained the relaxed crystal, in r²SCAN+D4."], "values": {"bulk_modulus_in_GPa": 162, "shear_modulus_in_GPa": 20, "Young's_modulus_in_GPa": 59}, "structure": {"cell": {"a": 4.109}, "sites": [["Au", "4a", 0, 0, 0]], "relaxed_in": "r²SCAN+D4", "starting_structure": "a measured one from the Crystallography Open Database"}, "notes_on_the_results": {"notes": ["Elastic constants in GPa (atoms relaxed under strains of about 2%): C₁₁ = 178, C₁₂ = 154, C₄₄ = 29.5.", "A polycrystal, by Hill's mean: bulk modulus 162 GPa, shear modulus 20.4 GPa, Young's modulus 58.9 GPa, Poisson's ratio 0.44.", "A scan of these strained cells with the program dftd4 found no sharp step in D4."]}, "run_times": {"this_calculation": ["Our DFT code, r²SCAN+D4 relaxation in a fixed cell for the elastic constants, 2 runs (1 atom, 28×28×28 k-mesh, 1 step): 12 to 13 s each on 16 vCPUs (AMD EPYC).", "Our DFT code, r²SCAN+D4 relaxation in a fixed cell for the elastic constants (1 atom, 28×28×28 k-mesh, 1 step): 5 s on 4 vCPUs (AMD EPYC).", "dftd4, D4 dispersion coefficients under strain (1 atom): 1 s on 4 vCPUs (AMD EPYC).", "Together these used 7.1 vCPU-minutes."]}}